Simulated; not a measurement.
{"film": "hydrogenated amorphous silicon carbonitride (SiCN:H) with 39% H", "gas": "N₂", "method": "Plane-wave PAW DFT in VASP 6.6.1, at Γ, in fixed periodic cells with one neutral molecule or atom of the gas. The learned potential PET-MAD-S 1.6, with D3, proposed the sites and paths, and chose the optimiser's steps. Any structure here was then relaxed on r²SCAN+rVV10's own forces, with a cutoff of 400 eV and VASP's standard PAW datasets for most non-metals. Those settings also gave the vibrations, and leave multiple bonds such as N₂'s about 1% too long. Energies are single points at those structures, with more accurate datasets and a cutoff of 600 eV, in r²SCAN+rVV10, rev-vdW-DF2, PBE0-D3(BJ) and r²SCAN. The last lacks long-range dispersion, and any of them may prefer another site or path than the first's. Spin is assumed to be absent. Energies have no zero-point or thermal term, unless they say so.", "cells": "The film is modelled by 5 periodic cells, with no surface, which were chosen from 12 for a low energy and a wide gap. Each was built from chosen groups, with no dangling bond, by Wooten, Winer and Weaire's bond switching on our own rough springs, at a chosen 1.9 g/cm³, so its chemistry is assumed, and a deposited film has more defects. The learned potential PET-MAD-S 1.6 then relaxed each, with or without a brief anneal, and kept whichever of 50 or more local disturbances lowered it, and r²SCAN+rVV10 relaxed it to zero stress. This case tried 5 of them, with their atoms relaxed again in VASP.", "check_against_measurements": "This case has no verdict of its own. r²SCAN+rVV10's medians, with zero-point energy, were compared with measurements by marks that were set beforehand. Plain, melt-quenched amorphous SiO₂ passes, against silica glass. For He, Ne, H₂, O₂, Ar and N₂ the barriers to diffusion are off by 0.11 eV (14%) on average, and the permeabilities, at 200 to 1,000 °C, by a factor of 5. With Kr too, the permeabilities' activation energies are off by 0.16 eV (19%). Ar's barriers are too high, and O₂'s and N₂'s too low. SiO₂ of ordinary density that was built by bond switching is too open: its permeabilities are about 30 times too high, and their activation energies just miss their mark of 25%. A looser set of four barriers to diffusion, whose real films may differ from these cells, is off by 44%, and misses its mark of 35%. He's in amorphous ZrSiO₄ is within 1%, and water's is too low by under 10% in SiO₂ and by about a quarter in porous SiCOH, but H₂'s in hydrogenated carbon is six times too high. Against membranes that probably have pores or defects, with no mark, the activation energies of He and H₂ in SiC:H are six to eight times too high, and in the most methylated SiCOH, He's is about 20% too high and CO₂'s a third of the measured one. So a deposited film may pass a gas far more easily than these cells do.", "known_errors": "These are of the barrier to permeation in r²SCAN+rVV10, with percentages of the values' mean size. A case's cells scatter by 0.42 eV (37%) on average, as a standard deviation, so a median of five is itself rough. In cells of 22 films, nearly all of light elements, eight k-points or single points in a second code (our DFT code) each moved it by under 0.01 eV (under 1%) on average. Relaxing at the final settings moved it by 0.02 eV (1%), mostly through one cell that fell by a fifth. In the learned potential, eight copies of the cell with one molecule lowered it by 0.04 eV (3%) on average, and by up to 0.12 eV, in the 20 that converged. A harder search from another seed gave the same value, to 0.03 eV, in 24 of 28 cells, a lower one in two, a higher one in one, and no path in one. ", "film_alone": {"atoms_in_a_cell": {"Si": 36, "N": 22, "C": 28, "H": 54}, "density_g_per_cm3": 1.9, "median_gap_at_Γ_eV": {"r²SCAN+rVV10": 3.89, "rev-vdW-DF2": 3.31, "PBE0-D3(BJ)": 5.46, "r²SCAN": 3.99}}, "definitions": "A cell's path is the lowest that was found on which the gas can go on without end, in any one direction, through the periodic film. A window is a narrow place between two voids, and a top is a maximum of the energy along a path. The barrier to permeation is the highest top's energy minus the free gas's, and is negative where the whole path lies below that. The barrier to diffusion is that top's energy minus the cell's lowest site's, for a gas that has come to equilibrium among the sites. The gas has to stay whole, with no new covalent bond, though it may bind to a metal's ion, and H₂O, NH₃, HF and H₂ to any cation. Nothing here includes pinholes, cracks, grain boundaries, pores wider than a cell or transport after a reaction, any of which can carry far more in a real film. The potential searched the windows, dropping any hop in which the gas reacts, and it alone shows that a path joins up. DFT converged those of its tops that could be the highest, and their rivals, and then relaxed to both sides of the highest. A ring is a loop of the film's bonds at that top. The gas is followed in straight lines from the top to the minima on both sides, and may cross the smallest ring well before or after the top, which counts only if that ring is still whole. A larger ring is also named if one was found around the gas at the top. A top's lowest vibration is taken for the one along the path, and is left out. The gas's vibrations are harmonic, with the film held. One whose force constant is negative or under 0.05 eV/Å² is listed as soft, and is raised to that wherever it's used. The film's strain energy is that of its atoms as they stand, with the gas taken away, minus the relaxed film's. Two of the film's atoms count as bonded up to 0.33 Å beyond their covalent radii's sum, but not a metal to a metal, Si or Ge, nor two cations that only share an edge. A bond is listed as broken or made only if their distance also changes by more than 0.5 Å.", "cells_with_a_value": 5, "doubts": ["Some of these results are doubtful; see the notes after them."], "median_barrier_to_permeation_eV": {"r²SCAN+rVV10": 0.48, "rev-vdW-DF2": 0.58, "PBE0-D3(BJ)": 0.46, "r²SCAN": 0.7}, "methods_with_dispersion_agree_on_that": {"on_the_sign": true, "spread_eV": 0.12, "as_a_percent_of_r²SCAN+rVV10's": 25}, "median_barrier_to_diffusion_eV": {"r²SCAN+rVV10": 0.65, "rev-vdW-DF2": 0.7, "PBE0-D3(BJ)": 0.6, "r²SCAN": 0.65}, "r²SCAN+rVV10's_medians_with_the_gas's_zero-point_energy_eV": {"permeation": 0.52, "diffusion": 0.67}, "rough_permeability": {"about": "By transition-state theory at each cell's highest top alone: (kT/h) × (q_top/q_gas) × exp(−E/kT) × L²/(3V) ÷ RT. E is the barrier to permeation with no zero-point energy, L the path's repeat and V the cell's volume. q_top is the partition function of the gas's vibrations there, less the lowest, and q_gas the free ideal gas's in a unit volume, both from the bottoms of their wells. Every method takes r²SCAN+rVV10's vibrations. For a dilute gas, the flux through a film is this times the difference in pressure, divided by the thickness. It leaves out other paths and tops, tunnelling, the film's own motion and any change in the film on heating. It's therefore uncertain by a power of ten at best, and by many where the barrier is high, the film is cold or the cells differ.", "median_log10_of_mol_per_m_s_Pa": {"25 °C": {"r²SCAN+rVV10": -23.9, "rev-vdW-DF2": -25.5, "PBE0-D3(BJ)": -23.5, "r²SCAN": -27.6}, "200 °C": {"r²SCAN+rVV10": -20.5, "rev-vdW-DF2": -21.6, "PBE0-D3(BJ)": -20.3, "r²SCAN": -22.9}, "400 °C": {"r²SCAN+rVV10": -18.7, "rev-vdW-DF2": -19.5, "PBE0-D3(BJ)": -18.6, "r²SCAN": -20.5}}, "r²SCAN+rVV10's_in_each_cell": {"25 °C": [-17.1, -23.9, -23.4, -24.2, -40.6], "200 °C": [-16.0, -20.5, -20.3, -20.7, -31.3], "400 °C": [-15.4, -18.7, -18.7, -18.9, -26.5]}}, "by_cell": {"cell 1": {"search": "The potential tried 71 windows and relaxed 15 hops among 45 sites, in 13,805 force calls. The path repeats after 11.6 Å. DFT was run at 1 of its 5 tops, and at 0 of rival paths.", "highest_top": {"energy_above_the_free_gas_eV": {"r²SCAN+rVV10": 0.12, "rev-vdW-DF2": 0.16, "PBE0-D3(BJ)": 0.13, "r²SCAN": 0.34}, "r²SCAN+rVV10": {"it_is": "the highest of a few structures that were relaxed across the path, as no saddle converged near the proposed one", "zero-point_energy_above_the_free_gas's_eV": 0.03, "gas's_wavenumbers_per_cm": [80, 90, 150, 170, 2490], "gas's_bonds_Å": [1.112], "nearest_contacts_Å": "N···H 2.41, N···H 2.48, N···H 2.57, N···H 2.62, N···H 2.72, N···H 3.00", "gas's_Bader_charge": -0.03, "from_its_centre_to_the_untouched_film's_nearest_atom_Å": 1.78, "film's_largest_move_Å": "H 1.12", "film's_strain_energy_eV": 0.19, "film's_bonds_changed": "none", "gas's_atoms_from_its_centre_Å": "N 0.23 -0.05 -0.50; N -0.23 0.05 0.50", "film's_atoms_within_4_Å_of_that_centre": "H 1.97 -1.37 0.85; H -1.82 -0.10 -1.90; H -2.03 1.65 0.44; H 0.62 -2.10 1.75; H 2.25 1.75 -0.31; H 1.03 2.81 0.42; H 2.03 1.77 1.45; C 1.61 -2.28 1.32; H -1.97 -2.44 -0.58; C 2.04 2.40 0.55; H -0.52 2.14 -2.42; C -2.71 1.96 -0.36; H 0.07 -3.20 -1.31; Si -3.13 0.47 -1.48; H 3.33 -1.20 -0.89; H -3.19 -0.95 1.91"}}, "barrier_to_diffusion_eV": {"r²SCAN+rVV10": 0.37, "rev-vdW-DF2": 0.42, "PBE0-D3(BJ)": 0.39, "r²SCAN": 0.4}, "the_step_across_that_top_in_r²SCAN+rVV10": {"gas's_move_Å": 7.7, "film's_largest_move_Å": 0.1, "smallest_ring_found_that_the_gas_passes_through": "Si₁₂C₆N₆", "top_above_the_minima_on_its_two_sides,_at_the_relaxations'_settings_eV": [0.36, 0.38]}}, "cell 2": {"search": "The potential tried 71 windows and relaxed 25 hops among 41 sites, in 21,660 force calls. The path repeats after 11.3 Å. DFT was run at 1 of its 5 tops, and at 1 of rival paths.", "highest_top": {"energy_above_the_free_gas_eV": {"r²SCAN+rVV10": 0.48, "rev-vdW-DF2": 0.58, "PBE0-D3(BJ)": 0.47, "r²SCAN": 0.7}, "r²SCAN+rVV10": {"it_is": "a converged saddle", "zero-point_energy_above_the_free_gas's_eV": 0.04, "gas's_wavenumbers_per_cm": [130, 150, 190, 210, 2490], "gas's_bonds_Å": [1.112], "nearest_contacts_Å": "N···H 2.28, N···H 2.31, N···H 2.45, N···H 2.46, N···H 2.49, N···H 2.54", "gas's_Bader_charge": -0.03, "from_its_centre_to_the_untouched_film's_nearest_atom_Å": 1.78, "film's_largest_move_Å": "H 2.53", "film's_strain_energy_eV": 0.29, "film's_bonds_changed": "none", "gas's_atoms_from_its_centre_Å": "N 0.49 -0.25 -0.10; N -0.49 0.25 0.10", "film's_atoms_within_4_Å_of_that_centre": "H 0.44 -1.28 1.94; H 0.87 1.94 -1.14; H -1.75 -1.65 0.50; H 0.55 0.71 -2.39; H -0.52 -2.57 -0.31; H 0.06 1.93 1.80; H 1.37 0.84 2.25; C 0.58 1.78 -2.17; C -1.60 -2.47 -0.20; C 1.12 1.89 2.09; H 1.69 2.25 1.24; H -1.35 -1.27 -2.66; C 0.01 -1.70 2.84; H -2.14 1.80 -1.82; H -1.05 -1.40 2.90; Si -2.37 -1.96 -1.80; H 1.90 -3.16 0.35; Si -1.10 2.45 -2.66; H -3.40 -0.94 -1.44; H 1.35 2.20 -2.82; H 2.74 -1.14 2.48; H 0.31 3.88 0.29; H 0.52 -1.25 3.70"}}, "barrier_to_diffusion_eV": {"r²SCAN+rVV10": 0.74, "rev-vdW-DF2": 0.82, "PBE0-D3(BJ)": 0.73, "r²SCAN": 0.74}, "the_step_across_that_top_in_r²SCAN+rVV10": {"gas's_move_Å": 5.6, "film's_largest_move_Å": 0.2, "smallest_ring_found_that_the_gas_passes_through": "Si₁₃C₁₀N₃", "top_above_the_minima_on_its_two_sides,_at_the_relaxations'_settings_eV": [0.73, 0.62]}}, "cell 3": {"search": "The potential tried 71 windows and relaxed 12 hops among 16 sites, in 16,096 force calls. The path repeats after 11.1 Å. DFT was run at 1 of its 3 tops, and at 0 of rival paths.", "highest_top": {"energy_above_the_free_gas_eV": {"r²SCAN+rVV10": 0.45, "rev-vdW-DF2": 0.53, "PBE0-D3(BJ)": 0.39, "r²SCAN": 0.69}, "r²SCAN+rVV10": {"it_is": "the highest of a few structures that were relaxed across the path, as no saddle converged near the proposed one", "zero-point_energy_above_the_free_gas's_eV": 0.04, "gas's_wavenumbers_per_cm": [140, 180, 220, 220, 2470], "gas's_bonds_Å": [1.113], "nearest_contacts_Å": "N···H 2.09, N···H 2.18, N···H 2.27, N···H 2.51, N···H 2.62, N···H 2.86", "gas's_Bader_charge": -0.05, "from_its_centre_to_the_untouched_film's_nearest_atom_Å": 2.04, "film's_largest_move_Å": "H 0.55", "film's_strain_energy_eV": 0.19, "film's_bonds_changed": "none", "gas's_atoms_from_its_centre_Å": "N -0.08 -0.32 -0.45; N 0.08 0.32 0.45", "film's_atoms_within_4_Å_of_that_centre": "H -1.92 0.58 1.00; H -0.44 1.27 -1.89; H 2.11 -0.41 1.16; H 2.51 -0.65 -0.53; H -0.71 -2.48 0.66; C 2.60 -1.10 0.47; H 0.00 -1.95 2.19; C 0.07 -2.69 1.39; C -2.75 0.26 1.62; H -2.76 -0.84 1.68; Si 1.76 -2.78 0.60; Si -1.49 2.29 -2.04; N -1.55 3.17 -0.44; N 1.39 3.27 0.49; H -2.33 -2.41 -1.32; H -3.10 0.63 -1.75; H 0.10 2.01 3.09; H -1.51 -0.40 -3.34; H 2.34 1.76 -2.25; H -0.87 -3.08 -2.09; H 0.41 3.46 -1.75; Si 0.02 3.88 -0.41"}}, "barrier_to_diffusion_eV": {"r²SCAN+rVV10": 0.56, "rev-vdW-DF2": 0.6, "PBE0-D3(BJ)": 0.5, "r²SCAN": 0.56}, "the_step_across_that_top_in_r²SCAN+rVV10": {"gas's_move_Å": 9.0, "film's_largest_move_Å": 1.9, "smallest_ring_found_that_the_gas_passes_through": "Si₁₂C₁₀N₂", "top_above_the_minima_on_its_two_sides,_at_the_relaxations'_settings_eV": [0.56, 0.57]}}, "cell 4": {"search": "The potential tried 73 windows and relaxed 38 hops among 38 sites, in 27,267 force calls. The path repeats after 11.6 Å. DFT was run at 2 of its 6 tops, and at 1 of rival paths.", "highest_top": {"energy_above_the_free_gas_eV": {"r²SCAN+rVV10": 0.5, "rev-vdW-DF2": 0.58, "PBE0-D3(BJ)": 0.46, "r²SCAN": 0.73}, "r²SCAN+rVV10": {"it_is": "a converged saddle", "zero-point_energy_above_the_free_gas's_eV": 0.04, "gas's_wavenumbers_per_cm": [140, 170, 180, 220, 2480], "gas's_bonds_Å": [1.112], "nearest_contacts_Å": "N···H 2.20, N···H 2.33, N···H 2.40, N···H 2.49, N···H 2.53, N···H 2.84", "gas's_Bader_charge": -0.04, "from_its_centre_to_the_untouched_film's_nearest_atom_Å": 1.94, "film's_largest_move_Å": "H 0.81", "film's_strain_energy_eV": 0.3, "film's_bonds_changed": "none", "gas's_atoms_from_its_centre_Å": "N -0.38 0.40 -0.07; N 0.38 -0.40 0.07", "film's_atoms_within_4_Å_of_that_centre": "H -0.20 -1.35 -1.82; H 0.94 1.45 1.64; H 2.15 1.32 0.35; H -2.28 0.02 1.22; H -0.44 0.21 -2.59; C -0.61 -0.86 -2.70; H -1.21 0.19 2.63; C 1.92 1.79 1.31; C -2.06 -0.37 2.22; N -0.35 -2.90 1.64; H -0.36 2.30 -2.49; N -1.16 -3.15 -0.99; H 1.85 2.87 1.14; Si -1.83 -2.21 2.21; H 0.46 -2.86 2.26; N -3.25 -1.37 -1.18; Si -2.45 -1.32 -2.73; H 2.07 -3.30 -0.32; H -1.19 3.33 1.67; Si -0.25 -3.94 0.24"}}, "barrier_to_diffusion_eV": {"r²SCAN+rVV10": 0.65, "rev-vdW-DF2": 0.7, "PBE0-D3(BJ)": 0.6, "r²SCAN": 0.65}, "the_step_across_that_top_in_r²SCAN+rVV10": {"gas's_move_Å": 5.1, "film's_largest_move_Å": 1.0, "smallest_ring_found_that_the_gas_passes_through": "Si₁₃C₉N₄", "top_above_the_minima_on_its_two_sides,_at_the_relaxations'_settings_eV": [0.39, 0.59]}}, "cell 5": {"search": "The potential tried 71 windows and relaxed 17 hops among 26 sites, in 19,960 force calls. The path repeats after 11.5 Å. DFT was run at 1 of its 3 tops, and at 0 of rival paths.", "highest_top": {"energy_above_the_free_gas_eV": {"r²SCAN+rVV10": 1.44, "rev-vdW-DF2": 1.51, "PBE0-D3(BJ)": 1.39, "r²SCAN": 1.69}, "r²SCAN+rVV10": {"it_is": "a converged saddle", "zero-point_energy_above_the_free_gas's_eV": 0.06, "gas's_wavenumbers_per_cm": [180, 210, 250, 290, 2470], "gas's_bonds_Å": [1.112], "nearest_contacts_Å": "N···H 2.06, N···H 2.16, N···H 2.24, N···H 2.27, N···H 2.33, N···H 2.36", "gas's_Bader_charge": -0.05, "from_its_centre_to_the_untouched_film's_nearest_atom_Å": 1.42, "film's_largest_move_Å": "H 1.19", "film's_strain_energy_eV": 0.76, "film's_bonds_changed": "none", "gas's_atoms_from_its_centre_Å": "N -0.55 0.04 -0.08; N 0.55 -0.04 0.08", "film's_atoms_within_4_Å_of_that_centre": "H 1.12 -0.12 -1.90; H -0.10 -1.71 1.46; H -0.87 1.13 1.76; H 0.57 1.93 1.15; H -0.46 0.51 -2.36; C -0.33 2.08 1.73; H -2.08 -1.43 -1.10; C 0.53 0.27 -2.72; C 0.29 -2.64 1.04; N -1.48 -2.09 -1.58; H -0.34 2.60 -1.53; Si -0.42 -3.16 -0.65; H 1.02 1.19 -3.04; H 2.67 -1.49 1.93; H -2.51 0.90 2.46; C -0.98 3.35 -1.06; Si -1.32 3.32 0.76; H 2.92 -2.09 -0.76; Si 2.14 -2.77 1.40; H -0.13 -3.38 1.73; H 1.14 -0.96 3.51; H -3.35 1.87 0.60; H -3.48 0.82 -1.67; H -2.36 1.36 -2.93"}}, "barrier_to_diffusion_eV": {"r²SCAN+rVV10": 1.74, "rev-vdW-DF2": 1.82, "PBE0-D3(BJ)": 1.7, "r²SCAN": 1.77}, "the_step_across_that_top_in_r²SCAN+rVV10": {"gas's_move_Å": 7.5, "film's_largest_move_Å": 0.2, "smallest_ring_found_that_the_gas_passes_through": "Si₁₂C₅N₇", "top_above_the_minima_on_its_two_sides,_at_the_relaxations'_settings_eV": [1.57, 1.75]}}}, "notes_on_the_results": {"doubts": ["The search in cell 4 stopped at its limit, so a lower path is more likely to have been missed there."]}, "run_times": ["r²SCAN+rVV10 relaxation and vibrations of the free gas, in VASP (2 atoms): 443 s on 16 vCPUs (Intel Xeon).", "single points in r²SCAN+rVV10, then rev-vdW-DF2, then r²SCAN, then PBE0-D3(BJ), in VASP, 16 runs (2 to 142 atoms): 156 to 1,225 s each on 16 vCPUs (AMD EPYC, Intel Xeon).", "r²SCAN+rVV10 relaxation of the film alone, in VASP, 9 runs (140 atoms): 214 to 487 s each on 16 vCPUs (AMD EPYC, Intel Xeon).", "the search for sites and paths with the learned potential PET-MAD-S 1.6, 5 runs (142 atoms): 3,572 to 10,839 s each on 16 vCPUs (AMD EPYC).", "r²SCAN+rVV10 relaxation of the gas at a site, in VASP, 20 runs (142 atoms): 219 to 804 s each on 16 vCPUs (AMD EPYC, Intel Xeon).", "r²SCAN+rVV10 search for the saddle at a top, in VASP, 8 runs (142 atoms): 395 to 1,076 s each on 16 vCPUs (AMD EPYC, Intel Xeon).", "r²SCAN+rVV10 relaxations from both sides of the highest top, in VASP, 5 runs (142 atoms): 1,541 to 2,651 s each on 16 vCPUs (AMD EPYC, Intel Xeon).", "single points in r²SCAN+rVV10, in VASP, 10 runs (140 atoms): 194 to 450 s each on 16 vCPUs (AMD EPYC, Intel Xeon).", "r²SCAN+rVV10 vibrations of the gas in the held film, in VASP, 10 runs (142 atoms): 587 to 1,021 s each on 16 vCPUs (AMD EPYC, Intel Xeon)."]}